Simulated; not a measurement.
{"formula": "Mg2GaCr3S8", "space_group": "R-3m", "property": "dielectric response", "method": {"name": "r²SCAN finite displacements for the vibrations and the Born charges, by forces and Berry phases, and HSE06 perturbation theory for the electronic permittivity, at 0 K, in its magnetic order", "program": "dft", "known_error": "In our tests of this method on magnetic insulators in which HSE06 gave a value, most of them with a U, the electronic permittivity was typically 5% from the measured one (12 crystals, whose mean errors reached 10%), and the static one typically 7% (15, many measured at room temperature, whose mean errors reached 21%)."}, "notes": ["The indices and the reflectance, at normal incidence, hold well below the gap and above the vibrations, and the polarisability is by Clausius and Mossotti's relation. A single permittivity is a mean over directions, and the single index and the reflectance follow from the mean electronic permittivity. The principal indices are listed lowest first, and the birefringence is their spread.", "Tensors have x along a and y in the plane of a and b, and a Born tensor is that of the atom at its site's listed position, with a row for each direction of the field. An element's sites are numbered in the structure's order.", "The listed frequencies are harmonic, at Γ and transverse, with each degenerate set given once. Stability away from Γ wasn't calculated.", "The remaining notes are on the crystal's structure and ground state.", "r²SCAN can choose the wrong magnetic order, or give one to a crystal that really has none."], "caution": "Some of these results are doubtful; see the notes after them.", "structure": {"cell": {"a": 7.217, "c": 17.694}, "sites": [["Mg", "6c", 0, 0, 0.3756], ["Ga", "3a", 0, 0, 0], ["Cr", "9d", 0.5, 0, 0.5], ["S", "6c", 0, 0, 0.2378], ["S", "18h", 0.151, 0.849, 0.0887]], "relaxed_in": "r²SCAN", "starting_structure": "a calculated one from the Materials Project"}, "values": {"static_permittivity": 10.5, "electronic_permittivity": 6.44, "ionic_permittivity": 4.09, "refractive_index": 2.54, "principal_refractive_indices": [2.49, 2.562, 2.562], "birefringence": 0.072, "reflectance_below_the_gap": 0.189, "electronic_polarisability_Å3_per_formula_unit": 40.9, "static_permittivity_tensor": [[10.5, 0, 0], [0, 10.5, 0], [0, 0, 10.5]], "electronic_permittivity_tensor": [[6.56, 0, 0], [0, 6.56, 0], [0, 0, 6.2]], "born_charges_e": [{"site": "Mg", "mean": 2.26, "tensor": [[2.18, 0, 0], [0, 2.18, 0], [0, 0, 2.44]]}, {"site": "Ga", "mean": 3.34, "tensor": [[2.42, 0, 0], [0, 2.42, 0], [0, 0, 5.18]]}, {"site": "Cr", "mean": 2.19, "tensor": [[1.59, 0, 0], [0, 3.59, -0.61], [0, -0.5, 1.38]]}, {"site": "S1", "mean": -1.74, "tensor": [[-1.81, 0, 0], [0, -1.81, 0], [0, 0, -1.59]]}, {"site": "S2", "mean": -1.83, "tensor": [[-1.77, -0.09, 0.04], [-0.09, -1.87, -0.02], [0.22, -0.12, -1.84]]}], "infrared_active_frequencies_cm-1": [105, 130, 151, 179, 242, 257, 290, 301, 306, 311, 312, 363, 378, 381], "permittivity_that_each_adds": [0.43, 0.08, 0.25, 0.05, 0.92, 0.06, 0.14, 0.07, 0.89, 0.32, 0.08, 0.05, 0.53, 0.24], "other_optical_frequencies_cm-1": [130, 177, 185, 207, 232, 241, 287, 290, 297, 374, 377, 387], "highest_polar_longitudinal_frequency_cm-1": 417}, "ground_state": {"method": "r²SCAN", "program": "dft", "energy_above_hull_meV_per_atom": 28, "magnetic_order": "antiferromagnetic"}, "notes_on_the_results": {"notes": ["Those differ slightly, which adds to the error of any difference between the runs, and can by itself fail a check.", "Perturbation theory here doesn't take r²SCAN with spin, so the electronic permittivity is HSE06's, on the same structure. The field's k-mesh was a little too coarse. So HSE06's response is corrected by half of the change that PBEsol+U shows from that mesh to a converged one, since HSE06's electronic permittivity changed by about that share in our tests. Uncorrected, the mean electronic permittivity is 6.39.", "Of the 4.09 that the ions add to the mean permittivity, 0.92 comes from the vibration at 242 cm⁻¹ (kinetic energy 49% S and 37% Ga), 0.89 from that at 306 cm⁻¹ (54% S and 45% Cr) and 0.53 from that at 378 cm⁻¹ (63% S, 24% Mg and 13% Cr). The lowest vibration that adds 0.1 or more is at 105 cm⁻¹ (56% Ga, 22% S and 22% Cr), and adds 0.43. The polar vibrations' mean frequency, weighted by what each adds and taken over inverse squares, is 208 cm⁻¹.", "The lowest optical vibration's kinetic energy is 56% Ga, 22% S and 22% Cr, and the highest one's 89% S and 11% Mg.", "The structure's symmetry forbids piezoelectricity.", "For comparison, the crystal was relaxed again and calculated wholly in PBEsol, with a U of 2.8 eV on Cr. Its volume there is 1.0% smaller. Its gap on the k-mesh is then 1.55 eV. That gives a mean electronic permittivity of 7.80 and a static one of 11.4, with the lowest vibration at 99 cm⁻¹. That relaxation, and any run in PBEsol with phonons or Berry phases, count in this record's times, but not in its values.", "The remaining notes are on the crystal's structure and ground state.", "Without a U, the gap in r²SCAN of a compound with moments on an open d shell can be several times too narrow."]}, "run_times": {"this_property": ["r²SCAN finite-difference Γ-point phonons with their ground state (28 atoms, 32 k-points, spin-polarised): 5.6 min on 16 vCPUs (AMD EPYC).", "r²SCAN single point with Berry-phase polarisation, 12 runs (28 atoms, 4×4×4 k-mesh, spin-polarised): 16 to 50 s each on 16 vCPUs, summing to 7.0 min.", "HSE06 single point (28 atoms, 16 k-points, spin-polarised): 82 s on 16 vCPUs (Intel Xeon).", "HSE06 DFPT permittivity and Born charges with their ground state (28 atoms, 16 k-points, spin-polarised): 22 min on 32 vCPUs (Intel Xeon).", "PBEsol+U single point, 2 runs (28 atoms, spin-polarised): 22 s (25 k-points) and 42 s (108 k-points) on 4 vCPUs (Intel Xeon Platinum 8259CL).", "PBEsol+U single point (28 atoms, 108 k-points, spin-polarised): 12 s on 16 vCPUs (AMD EPYC).", "PBEsol+U single point with band energies, 3 runs (28 atoms, 108 k-points, spin-polarised): from 11 s (bands at 3 k-points) to 23 s (bands at 26 k-points) on 16 vCPUs (AMD EPYC), summing to 52 s.", "PBEsol+U single point with band energies (28 atoms, 108 k-points, bands at 3 k-points, spin-polarised): 29 s on 4 vCPUs (Intel Xeon 6975P-C).", "PBEsol+U DFPT permittivity and Born charges with their ground state (28 atoms, 16 k-points, spin-polarised): 1.7 min on 16 vCPUs (AMD EPYC).", "PBEsol+U DFPT permittivity and Born charges with their ground state (28 atoms, 32 k-points, further k-points of its own for the field's response, spin-polarised): 61 s on 16 vCPUs (AMD EPYC).", "PBEsol+U relaxation (28 atoms, 25 k-points, spin-polarised, 5 steps): 25 s on 4 vCPUs (Intel Xeon 6975P-C).", "PBEsol+U DFPT Γ-point phonons, permittivity and Born charges with their ground state (28 atoms, 32 k-points, further k-points of its own for the field's response, spin-polarised): 4.0 min on 16 vCPUs (AMD EPYC).", "Together these used 18 vCPU-hours."]}}